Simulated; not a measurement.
{"material": "amorphous Ta₀.₉Sc₀.₁O₂.₀₆N₀.₂₃ on GaN", "family": "amorphous insulators on GaN and silicon carbide", "design": {"channel": "GaN", "host": "Ta", "guest": "Sc", "share": 0.1, "nitrogen": 0.1}, "what": "one periodic stack of amorphous Ta₀.₉Sc₀.₁O₂.₀₆N₀.₂₃ and GaN(0001), with two interfaces", "formula": "Ga120Sc3Ta29H18N128O74", "method": "Quenched from the melt with the learned potential PET-MAD, and partly relaxed in r²SCAN with the channel's inner planes held. The barriers use this stack's line-up, HSE06 edges for the channel, and dielectric-dependent PBE0 edges for the vibrating glass. The channel is two mirrored halves, whose backs are capped with hydrogen and face each other across a gap.", "check_against_measurements": {"summary": "Barriers for holes were compared with 18 photoemission values from three groups, mostly of simple oxides on GaN. A change of insulator within one group's values was 0.63 eV off, against 1.03 eV for predicting no change, but among the metal oxides alone it was hardly better than predicting no change. Barriers for electrons failed the same check (1.6 eV off, no better than no change), and oxynitrides, the interface's own dipole and the other properties are unchecked.", "properties": {"barrier for holes": {"bar": "missed, with an error in a change of 0.63 eV, where 0.5 was allowed and predicting no change gives 1.03", "least_change_taken_as_resolved": "0.65 eV"}}, "failed": {"barrier for electrons": "an error in a change of 1.63 eV, against a bar of 0.50 and 1.60 for predicting no change"}}, "known_limit": "Against 12 measured cases on GaN and SiC, ten of this method's conduction edges were within about 0.8 eV, as often high as low. MgO's was about 3 eV too low, and that of an oxide of Al and Ti 1.5 eV too high. So a change in the barrier for electrons between insulators was no better than predicting none.", "caveats": ["By our own rule, a cell is partly crystallised if its cations' strongest Bragg peak is over half a perfect crystal's. Glassy ones have 0.15 to 0.4 of it, and some lie between.", "The hybrid's gaps of these glasses can miss those of real films by about 2 eV either way. Silica's is 9.9 eV against a measured 8.9 (Afanas'ev and Stesmans, 2000), and MgO's barriers on GaN are 2.3 eV for holes and 0.1 for electrons, against a measured 1.2 and 2.8 (Supardan and colleagues, 2019)."], "against_photoemission": "This very pair wasn't compared. In the check's Ta₂O₅ on GaN, the insulator's conduction edge over the channel's valence edge is 0.78 eV above one group's measured value, and the barrier for holes is 0.44 eV above one group's measured value. Nitrogen moves the valence edge, and this design may miss by another amount.", "quench_ps": 13.8, "partly_crystallised": false, "strongest_bragg_peak_of_the_cations": 0.457, "barriers_ev": {"electrons": 0.697, "holes": 1.104}, "r2scan_gap_at_one_k_point_ev": 2.002, "largest_force_left_ev_angstrom": 0.096, "structure_from_learned_potential": {"lattice_angstrom": [[9.567, 5.524, 0.0], [-9.567, 5.524, 0.0], [0.0, 0.0, 46.117]], "sites_fractional": [["Ga", 0.0033, 0.498, 0.6089], ["Ga", 0.1664, 0.835, 0.6077], ["Ga", 0.0012, 0.0018, 0.6085], ["Ga", 0.1699, 0.3336, 0.6089], ["Ga", 0.3368, 0.6671, 0.6071], ["Ga", 0.3351, 0.1695, 0.6085], ["Ga", 0.5068, 0.5044, 0.6101], ["Ga", 0.6698, 0.835, 0.6081], ["Ga", 0.5039, 0.0013, 0.6072], ["Ga", 0.6701, 0.3345, 0.609], ["Ga", 0.8364, 0.6697, 0.6082], ["Ga", 0.8367, 0.1692, 0.6108], ["N", 0.1686, 0.6675, 0.5951], ["N", 0.3365, 0.0022, 0.5951], ["N", 0.1681, 0.166, 0.5945], ["N", 0.3387, 0.5007, 0.595], ["N", 0.5037, 0.8352, 0.5936], ["N", 0.5036, 0.336, 0.5954], ["N", 0.671, 0.6701, 0.5944], ["N", 0.8347, 0.0023, 0.5949], ["N", 0.6701, 0.1686, 0.5946], ["N", 0.8369, 0.5027, 0.5951], ["N", 0.9997, 0.8349, 0.5937], ["N", 0.002, 0.3329, 0.5943], ["Ga", 0.1665, 0.6664, 0.5523], ["Ga", 0.3339, 0.0006, 0.5523], ["Ga", 0.1665, 0.1664, 0.5523], ["Ga", 0.3343, 0.4996, 0.5525], ["Ga", 0.501, 0.8337, 0.5517], ["Ga", 0.5008, 0.3341, 0.5527], ["Ga", 0.6672, 0.6671, 0.5522], ["Ga", 0.8335, 0.0007, 0.5526], ["Ga", 0.6681, 0.1673, 0.5524], ["Ga", 0.834, 0.5004, 0.5525], ["Ga", 0.9993, 0.8336, 0.5519], ["Ga", 0.9999, 0.3328, 0.5525], ["N", 0.0, 0.5, 0.5382], ["N", 0.1667, 0.8333, 0.5382], ["N", 0.0, 0.0, 0.5382], ["N", 0.1667, 0.3333, 0.5382], ["N", 0.3333, 0.6667, 0.5382], ["N", 0.3333, 0.1667, 0.5382], ["N", 0.5, 0.5, 0.5382], ["N", 0.6667, 0.8333, 0.5382], ["N", 0.5, 0.0, 0.5382], ["N", 0.6667, 0.3333, 0.5382], ["N", 0.8333, 0.6667, 0.5382], ["N", 0.8333, 0.1667, 0.5382], ["Ga", 0.0, 0.5, 0.4958], ["Ga", 0.1667, 0.8333, 0.4958], ["Ga", 0.0, 0.0, 0.4958], ["Ga", 0.1667, 0.3333, 0.4958], ["Ga", 0.3333, 0.6667, 0.4958], ["Ga", 0.3333, 0.1667, 0.4958], ["Ga", 0.5, 0.5, 0.4958], ["Ga", 0.6667, 0.8333, 0.4958], ["Ga", 0.5, 0.0, 0.4958], ["Ga", 0.6667, 0.3333, 0.4958], ["Ga", 0.8333, 0.6667, 0.4958], ["Ga", 0.8333, 0.1667, 0.4958], ["N", 0.1667, 0.6667, 0.4819], ["N", 0.3333, 1.0, 0.4819], ["N", 0.1667, 0.1667, 0.4819], ["N", 0.3333, 0.5, 0.4819], ["N", 0.5, 0.8333, 0.4819], ["N", 0.5, 0.3333, 0.4819], ["N", 0.6667, 0.6667, 0.4819], ["N", 0.8333, 1.0, 0.4819], ["N", 0.6667, 0.1667, 0.4819], ["N", 0.8333, 0.5, 0.4819], ["N", 0.0, 0.8333, 0.4819], ["N", 1.0, 0.3333, 0.4819], ["Ga", 0.1667, 0.6667, 0.4394], ["Ga", 0.3333, 1.0, 0.4394], ["Ga", 0.1667, 0.1667, 0.4394], ["Ga", 0.3333, 0.5, 0.4394], ["Ga", 0.5, 0.8333, 0.4394], ["Ga", 0.5, 0.3333, 0.4394], ["Ga", 0.6667, 0.6667, 0.4394], ["Ga", 0.8333, 1.0, 0.4394], ["Ga", 0.6667, 0.1667, 0.4394], ["Ga", 0.8333, 0.5, 0.4394], ["Ga", 0.0, 0.8333, 0.4394], ["Ga", 1.0, 0.3333, 0.4394], ["N", 0.0, 0.5, 0.4256], ["N", 0.1667, 0.8333, 0.4256], ["N", 0.0, 0.0, 0.4256], ["N", 0.1667, 0.3333, 0.4256], ["N", 0.3333, 0.6667, 0.4256], ["N", 0.3333, 0.1667, 0.4256], ["N", 0.5, 0.5, 0.4256], ["N", 0.6667, 0.8333, 0.4256], ["N", 0.5, 0.0, 0.4256], ["N", 0.6667, 0.3333, 0.4256], ["N", 0.8333, 0.6667, 0.4256], ["N", 0.8333, 0.1667, 0.4256], ["Ga", 0.0, 0.5, 0.3831], ["Ga", 0.1667, 0.8333, 0.3831], ["Ga", 0.0, 0.0, 0.3831], ["Ga", 0.1667, 0.3333, 0.3831], ["Ga", 0.3333, 0.6667, 0.3831], ["Ga", 0.3333, 0.1667, 0.3831], ["Ga", 0.5, 0.5, 0.3831], ["Ga", 0.6667, 0.8333, 0.3831], ["Ga", 0.5, 0.0, 0.3831], ["Ga", 0.6667, 0.3333, 0.3831], ["Ga", 0.8333, 0.6667, 0.3831], ["Ga", 0.8333, 0.1667, 0.3831], ["N", 0.1667, 0.6667, 0.3692], ["N", 0.3333, 1.0, 0.3692], ["N", 0.1667, 0.1667, 0.3692], ["N", 0.3333, 0.5, 0.3692], ["N", 0.5, 0.8333, 0.3692], ["N", 0.5, 0.3333, 0.3692], ["N", 0.6667, 0.6667, 0.3692], ["N", 0.8333, 1.0, 0.3692], ["N", 0.6667, 0.1667, 0.3692], ["N", 0.8333, 0.5, 0.3692], ["N", 0.0, 0.8333, 0.3692], ["N", 1.0, 0.3333, 0.3692], ["H", 0.3333, 1.0, 0.3471], ["H", 0.1667, 0.1667, 0.3471], ["H", 0.3333, 0.5, 0.3471], ["H", 0.5, 0.8333, 0.3471], ["H", 0.6667, 0.6667, 0.3471], ["H", 0.6667, 0.1667, 0.3471], ["H", 0.8333, 0.5, 0.3471], ["H", 0.0, 0.8333, 0.3471], ["H", 1.0, 0.3333, 0.3471], ["Ga", 0.0012, 0.4997, 0.999], ["Ga", 0.1646, 0.8302, 0.0014], ["Ga", 0.0007, 0.002, 1.0], ["Ga", 0.1658, 0.333, 0.9999], ["Ga", 0.3299, 0.6639, 0.0003], ["Ga", 0.3294, 0.163, 0.9989], ["Ga", 0.4971, 0.5007, 0.0008], ["Ga", 0.6652, 0.8315, 0.0004], ["Ga", 0.4959, 0.9948, 0.0039], ["Ga", 0.6645, 0.3296, 0.0007], ["Ga", 0.8249, 0.6608, 0.0002], ["Ga", 0.8344, 0.1686, 0.0009], ["N", 0.1641, 0.6639, 0.0148], ["N", 0.3282, 0.999, 0.0149], ["N", 0.168, 0.1678, 0.014], ["N", 0.3306, 0.4983, 0.0144], ["N", 0.4978, 0.8284, 0.0144], ["N", 0.497, 0.3318, 0.0128], ["N", 0.6629, 0.6652, 0.0152], ["N", 0.8325, 0.9999, 0.0133], ["N", 0.6659, 0.164, 0.0147], ["N", 0.8325, 0.4966, 0.0129], ["N", 0.9946, 0.8302, 0.0126], ["N", 0.0013, 0.3349, 0.0143], ["Ga", 0.1664, 0.6658, 0.0565], ["Ga", 0.3321, 0.0003, 0.0568], ["Ga", 0.1676, 0.1674, 0.0562], ["Ga", 0.3329, 0.4997, 0.0564], ["Ga", 0.4997, 0.8316, 0.0567], ["Ga", 0.4992, 0.3331, 0.0559], ["Ga", 0.6661, 0.6664, 0.0568], ["Ga", 0.8334, 0.0001, 0.056], ["Ga", 0.6674, 0.1668, 0.0568], ["Ga", 0.834, 0.4997, 0.0559], ["Ga", 0.9992, 0.833, 0.0558], ["Ga", 0.001, 0.3343, 0.0563], ["N", 0.0, 0.5, 0.0702], ["N", 0.1667, 0.8333, 0.0702], ["N", 0.0, 0.0, 0.0702], ["N", 0.1667, 0.3333, 0.0702], ["N", 0.3333, 0.6667, 0.0702], ["N", 0.3333, 0.1667, 0.0702], ["N", 0.5, 0.5, 0.0702], ["N", 0.6667, 0.8333, 0.0702], ["N", 0.5, 0.0, 0.0702], ["N", 0.6667, 0.3333, 0.0702], ["N", 0.8333, 0.6667, 0.0702], ["N", 0.8333, 0.1667, 0.0702], ["Ga", 0.0, 0.5, 0.1126], ["Ga", 0.1667, 0.8333, 0.1126], ["Ga", 0.0, 0.0, 0.1126], ["Ga", 0.1667, 0.3333, 0.1126], ["Ga", 0.3333, 0.6667, 0.1126], ["Ga", 0.3333, 0.1667, 0.1126], ["Ga", 0.5, 0.5, 0.1126], ["Ga", 0.6667, 0.8333, 0.1126], ["Ga", 0.5, 0.0, 0.1126], ["Ga", 0.6667, 0.3333, 0.1126], ["Ga", 0.8333, 0.6667, 0.1126], ["Ga", 0.8333, 0.1667, 0.1126], ["N", 0.1667, 0.6667, 0.1265], ["N", 0.3333, 1.0, 0.1265], ["N", 0.1667, 0.1667, 0.1265], ["N", 0.3333, 0.5, 0.1265], ["N", 0.5, 0.8333, 0.1265], ["N", 0.5, 0.3333, 0.1265], ["N", 0.6667, 0.6667, 0.1265], ["N", 0.8333, 1.0, 0.1265], ["N", 0.6667, 0.1667, 0.1265], ["N", 0.8333, 0.5, 0.1265], ["N", 0.0, 0.8333, 0.1265], ["N", 1.0, 0.3333, 0.1265], ["Ga", 0.1667, 0.6667, 0.1689], ["Ga", 0.3333, 1.0, 0.1689], ["Ga", 0.1667, 0.1667, 0.1689], ["Ga", 0.3333, 0.5, 0.1689], ["Ga", 0.5, 0.8333, 0.1689], ["Ga", 0.5, 0.3333, 0.1689], ["Ga", 0.6667, 0.6667, 0.1689], ["Ga", 0.8333, 1.0, 0.1689], ["Ga", 0.6667, 0.1667, 0.1689], ["Ga", 0.8333, 0.5, 0.1689], ["Ga", 0.0, 0.8333, 0.1689], ["Ga", 1.0, 0.3333, 0.1689], ["N", 0.0, 0.5, 0.1828], ["N", 0.1667, 0.8333, 0.1828], ["N", 0.0, 0.0, 0.1828], ["N", 0.1667, 0.3333, 0.1828], ["N", 0.3333, 0.6667, 0.1828], ["N", 0.3333, 0.1667, 0.1828], ["N", 0.5, 0.5, 0.1828], ["N", 0.6667, 0.8333, 0.1828], ["N", 0.5, 0.0, 0.1828], ["N", 0.6667, 0.3333, 0.1828], ["N", 0.8333, 0.6667, 0.1828], ["N", 0.8333, 0.1667, 0.1828], ["Ga", 0.0, 0.5, 0.2253], ["Ga", 0.1667, 0.8333, 0.2253], ["Ga", 0.0, 0.0, 0.2253], ["Ga", 0.1667, 0.3333, 0.2253], ["Ga", 0.3333, 0.6667, 0.2253], ["Ga", 0.3333, 0.1667, 0.2253], ["Ga", 0.5, 0.5, 0.2253], ["Ga", 0.6667, 0.8333, 0.2253], ["Ga", 0.5, 0.0, 0.2253], ["Ga", 0.6667, 0.3333, 0.2253], ["Ga", 0.8333, 0.6667, 0.2253], ["Ga", 0.8333, 0.1667, 0.2253], ["N", 0.1667, 0.6667, 0.2391], ["N", 0.3333, 1.0, 0.2391], ["N", 0.1667, 0.1667, 0.2391], ["N", 0.3333, 0.5, 0.2391], ["N", 0.5, 0.8333, 0.2391], ["N", 0.5, 0.3333, 0.2391], ["N", 0.6667, 0.6667, 0.2391], ["N", 0.8333, 1.0, 0.2391], ["N", 0.6667, 0.1667, 0.2391], ["N", 0.8333, 0.5, 0.2391], ["N", 0.0, 0.8333, 0.2391], ["N", 1.0, 0.3333, 0.2391], ["H", 0.3333, 1.0, 0.2613], ["H", 0.1667, 0.1667, 0.2613], ["H", 0.3333, 0.5, 0.2613], ["H", 0.5, 0.8333, 0.2613], ["H", 0.6667, 0.6667, 0.2613], ["H", 0.6667, 0.1667, 0.2613], ["H", 0.8333, 0.5, 0.2613], ["H", 0.0, 0.8333, 0.2613], ["H", 1.0, 0.3333, 0.2613], ["O", 0.61, 0.5252, 0.905], ["O", 0.0594, 0.7171, 0.9075], ["Ta", 0.9714, 0.8165, 0.8911], ["Sc", 0.8513, 0.5007, 0.6699], ["O", 0.8892, 0.4337, 0.8246], ["N", 0.1979, 0.6439, 0.7972], ["Ta", 0.8699, 0.906, 0.7872], ["O", 0.4895, 0.5326, 0.75], ["Ta", 0.5036, 0.8834, 0.8872], ["Ta", 0.3314, 0.1904, 0.6875], ["Ta", 0.4952, 0.1331, 0.9424], ["O", 0.4061, 0.7529, 0.8581], ["Ta", 0.7413, 0.423, 0.7362], ["O", 0.5183, 0.6758, 0.6955], ["O", 0.9735, 0.652, 0.7991], ["N", 0.3212, 0.3379, 0.9133], ["O", 0.0566, 0.1964, 0.85], ["O", 0.8145, 0.9942, 0.8174], ["O", 0.1625, 0.5028, 0.9162], ["O", 0.3314, 0.1473, 0.957], ["O", 0.8318, 0.3254, 0.9093], ["Ta", 0.3313, 0.5059, 0.9326], ["O", 0.4824, 0.6645, 0.9152], ["O", 0.33, 0.9916, 0.7758], ["Ta", 0.4024, 0.1881, 0.7737], ["Ta", 0.8491, 0.0223, 0.6771], ["Ta", 0.9714, 0.3325, 0.9331], ["O", 0.0155, 0.5022, 0.9579], ["O", 0.7191, 0.805, 0.7632], ["O", 0.7982, 0.35, 0.7028], ["O", 0.938, 0.931, 0.8643], ["N", 0.5741, 0.2891, 0.7535], ["O", 0.0406, 0.0444, 0.9614], ["Ta", 0.676, 0.2174, 0.8813], ["Ta", 0.4755, 0.3629, 0.8877], ["Ta", 0.8182, 0.5756, 0.8262], ["O", 0.8978, 0.4305, 0.7604], ["O", 0.1369, 0.8513, 0.6459], ["O", 0.8316, 0.7863, 0.9155], ["Ta", 0.5018, 0.8375, 0.6701], ["O", 0.7058, 0.5285, 0.7011], ["Sc", 0.0398, 0.3407, 0.6719], ["O", 0.121, 0.0018, 0.9068], ["O", 0.8634, 0.2123, 0.9619], ["O", 0.4777, 0.8832, 0.8077], ["O", 0.7603, 0.5806, 0.7569], ["O", 0.1708, 0.3348, 0.6478], ["N", 0.8411, 0.8338, 0.6924], ["O", 0.6302, 0.2846, 0.9613], ["O", 0.4808, 0.1836, 0.8123], ["O", 0.6648, 0.8308, 0.6498], ["O", 0.6485, 0.3578, 0.8657], ["Ta", 0.1504, 0.8101, 0.785], ["O", 0.3557, 0.8368, 0.6944], ["O", 0.3723, 0.7009, 0.6461], ["O", 0.1746, 0.3386, 0.9592], ["O", 0.3354, 0.1885, 0.6483], ["O", 0.0306, 0.6905, 0.6942], ["O", 0.3684, 0.3338, 0.8531], ["O", 0.2643, 0.5022, 0.8387], ["Ta", 0.8598, 0.0448, 0.8554], ["N", 0.7986, 0.7344, 0.8103], ["O", 0.0436, 0.9026, 0.783], ["N", 0.8424, 0.1619, 0.6518], ["O", 0.9953, 0.481, 0.649], ["Ta", 0.6379, 0.6136, 0.7813], ["Ta", 0.3663, 0.6822, 0.8178], ["O", 0.4806, 0.5227, 0.9606], ["O", 0.9683, 0.0881, 0.7665], ["O", 0.2645, 0.1698, 0.7433], ["O", 0.759, 0.6186, 0.9626], ["Ta", 0.1492, 0.1528, 0.9307], ["O", 0.1731, 0.5218, 0.6974], ["O", 0.1649, 0.011, 0.695], ["O", 0.9787, 0.9836, 0.649], ["O", 0.1945, 0.3899, 0.7426], ["O", 0.1421, 0.7483, 0.7472], ["Ta", 0.4239, 0.0026, 0.8251], ["O", 0.5984, 0.0723, 0.9143], ["O", 0.6934, 0.9262, 0.8794], ["O", 0.0168, 0.1982, 0.9147], ["O", 0.8828, 0.6647, 0.8624], ["O", 0.4767, 0.205, 0.9038], ["N", 0.2793, 0.259, 0.7953], ["O", 0.5239, 0.9963, 0.6481], ["O", 0.4685, 0.9844, 0.9647], ["Ta", 0.3675, 0.529, 0.7219], ["O", 0.3296, 0.6668, 0.7375], ["O", 0.4851, 0.1758, 0.6952], ["O", 0.6352, 0.4763, 0.8098], ["O", 0.0808, 0.3403, 0.7975], ["O", 0.3534, 0.3669, 0.6999], ["Ta", 0.0198, 0.8548, 0.6749], ["O", 0.2313, 0.886, 0.8267], ["Ta", 0.2183, 0.3209, 0.83], ["Ta", 0.1782, 0.6897, 0.9339], ["Ta", 0.0127, 0.4703, 0.7937], ["O", 0.8036, 0.1868, 0.8603], ["O", 0.8422, 0.6709, 0.6503], ["Ta", 0.6787, 0.6583, 0.678], ["O", 0.1659, 0.7989, 0.9623], ["O", 0.983, 0.1617, 0.6993], ["O", 0.6665, 0.9893, 0.6936], ["O", 0.4883, 0.6311, 0.8021], ["O", 0.6695, 0.8137, 0.9607], ["O", 0.3456, 0.8184, 0.9137], ["O", 0.3022, 0.6379, 0.9606], ["Sc", 0.6595, 0.1738, 0.6751], ["Ta", 0.1992, 0.6918, 0.7117], ["N", 0.51, 0.0338, 0.8628], ["Ta", 0.1522, 0.2317, 0.7628], ["Ta", 0.6595, 0.6698, 0.9378], ["O", 0.6921, 0.3335, 0.6488], ["O", 0.56, 0.5392, 0.6485]]}, "structure_after_r2scan": {"lattice_angstrom": [[9.567, 5.524, 0.0], [-9.567, 5.524, 0.0], [0.0, 0.0, 46.117]], "sites_fractional": [["Ga", 0.0016, 0.4973, 0.6088], ["Ga", 0.1644, 0.8347, 0.6075], ["Ga", 0.9995, 0.001, 0.6084], ["Ga", 0.1685, 0.3332, 0.6086], ["Ga", 0.3355, 0.6669, 0.6068], ["Ga", 0.3338, 0.1692, 0.6081], ["Ga", 0.5054, 0.5038, 0.6096], ["Ga", 0.6681, 0.8343, 0.608], ["Ga", 0.5025, 0.0005, 0.6071], ["Ga", 0.6687, 0.3334, 0.6087], ["Ga", 0.8347, 0.669, 0.608], ["Ga", 0.8356, 0.1685, 0.6105], ["N", 0.1672, 0.6674, 0.5951], ["N", 0.3351, 0.0016, 0.5951], ["N", 0.1666, 0.1654, 0.5944], ["N", 0.3377, 0.5006, 0.5948], ["N", 0.5029, 0.835, 0.5935], ["N", 0.5026, 0.3356, 0.5952], ["N", 0.67, 0.6699, 0.5942], ["N", 0.8333, 0.0014, 0.5947], ["N", 0.6687, 0.1677, 0.5946], ["N", 0.8355, 0.5022, 0.5951], ["N", 0.9979, 0.8345, 0.5936], ["N", 0.0009, 0.3327, 0.5942], ["Ga", 0.1662, 0.6663, 0.5524], ["Ga", 0.3338, 0.0005, 0.5523], ["Ga", 0.1662, 0.1664, 0.5523], ["Ga", 0.334, 0.4995, 0.5525], ["Ga", 0.501, 0.8338, 0.5517], ["Ga", 0.5007, 0.3341, 0.5526], ["Ga", 0.6672, 0.6673, 0.5522], ["Ga", 0.8334, 0.0007, 0.5526], ["Ga", 0.6679, 0.1672, 0.5524], ["Ga", 0.8338, 0.5004, 0.5525], ["Ga", 0.999, 0.8336, 0.5519], ["Ga", 0.9997, 0.3328, 0.5524], ["N", 0.0, 0.5, 0.5382], ["N", 0.1667, 0.8333, 0.5382], ["N", 0.0, 0.0, 0.5382], ["N", 0.1667, 0.3333, 0.5382], ["N", 0.3333, 0.6667, 0.5382], ["N", 0.3333, 0.1667, 0.5382], ["N", 0.5, 0.5, 0.5382], ["N", 0.6667, 0.8333, 0.5382], ["N", 0.5, 0.0, 0.5382], ["N", 0.6667, 0.3333, 0.5382], ["N", 0.8333, 0.6667, 0.5382], ["N", 0.8333, 0.1667, 0.5382], ["Ga", 0.0, 0.5, 0.4958], ["Ga", 0.1667, 0.8333, 0.4958], ["Ga", 0.0, 0.0, 0.4958], ["Ga", 0.1667, 0.3333, 0.4958], ["Ga", 0.3333, 0.6667, 0.4958], ["Ga", 0.3333, 0.1667, 0.4958], ["Ga", 0.5, 0.5, 0.4958], ["Ga", 0.6667, 0.8333, 0.4958], ["Ga", 0.5, 0.0, 0.4958], ["Ga", 0.6667, 0.3333, 0.4958], ["Ga", 0.8333, 0.6667, 0.4958], ["Ga", 0.8333, 0.1667, 0.4958], ["N", 0.1667, 0.6667, 0.4819], ["N", 0.3333, 1.0, 0.4819], ["N", 0.1667, 0.1667, 0.4819], ["N", 0.3333, 0.5, 0.4819], ["N", 0.5, 0.8333, 0.4819], ["N", 0.5, 0.3333, 0.4819], ["N", 0.6667, 0.6667, 0.4819], ["N", 0.8333, 1.0, 0.4819], ["N", 0.6667, 0.1667, 0.4819], ["N", 0.8333, 0.5, 0.4819], ["N", 0.0, 0.8333, 0.4819], ["N", 1.0, 0.3333, 0.4819], ["Ga", 0.1667, 0.6667, 0.4394], ["Ga", 0.3333, 1.0, 0.4394], ["Ga", 0.1667, 0.1667, 0.4394], ["Ga", 0.3333, 0.5, 0.4394], ["Ga", 0.5, 0.8333, 0.4394], ["Ga", 0.5, 0.3333, 0.4394], ["Ga", 0.6667, 0.6667, 0.4394], ["Ga", 0.8333, 1.0, 0.4394], ["Ga", 0.6667, 0.1667, 0.4394], ["Ga", 0.8333, 0.5, 0.4394], ["Ga", 0.0, 0.8333, 0.4394], ["Ga", 1.0, 0.3333, 0.4394], ["N", 0.0, 0.5, 0.4256], ["N", 0.1667, 0.8333, 0.4256], ["N", 0.0, 0.0, 0.4256], ["N", 0.1667, 0.3333, 0.4256], ["N", 0.3333, 0.6667, 0.4256], ["N", 0.3333, 0.1667, 0.4256], ["N", 0.5, 0.5, 0.4256], ["N", 0.6667, 0.8333, 0.4256], ["N", 0.5, 0.0, 0.4256], ["N", 0.6667, 0.3333, 0.4256], ["N", 0.8333, 0.6667, 0.4256], ["N", 0.8333, 0.1667, 0.4256], ["Ga", 0.0, 0.5, 0.3831], ["Ga", 0.1667, 0.8333, 0.3831], ["Ga", 0.0, 0.0, 0.3831], ["Ga", 0.1667, 0.3333, 0.3831], ["Ga", 0.3333, 0.6667, 0.3831], ["Ga", 0.3333, 0.1667, 0.3831], ["Ga", 0.5, 0.5, 0.3831], ["Ga", 0.6667, 0.8333, 0.3831], ["Ga", 0.5, 0.0, 0.3831], ["Ga", 0.6667, 0.3333, 0.3831], ["Ga", 0.8333, 0.6667, 0.3831], ["Ga", 0.8333, 0.1667, 0.3831], ["N", 0.1667, 0.6667, 0.3692], ["N", 0.3333, 1.0, 0.3692], ["N", 0.1667, 0.1667, 0.3692], ["N", 0.3333, 0.5, 0.3692], ["N", 0.5, 0.8333, 0.3692], ["N", 0.5, 0.3333, 0.3692], ["N", 0.6667, 0.6667, 0.3692], ["N", 0.8333, 1.0, 0.3692], ["N", 0.6667, 0.1667, 0.3692], ["N", 0.8333, 0.5, 0.3692], ["N", 0.0, 0.8333, 0.3692], ["N", 1.0, 0.3333, 0.3692], ["H", 0.3333, 1.0, 0.3471], ["H", 0.1667, 0.1667, 0.3471], ["H", 0.3333, 0.5, 0.3471], ["H", 0.5, 0.8333, 0.3471], ["H", 0.6667, 0.6667, 0.3471], ["H", 0.6667, 0.1667, 0.3471], ["H", 0.8333, 0.5, 0.3471], ["H", 0.0, 0.8333, 0.3471], ["H", 1.0, 0.3333, 0.3471], ["Ga", 0.002, 0.5006, 0.9986], ["Ga", 0.1653, 0.8308, 0.001], ["Ga", 0.0016, 0.0028, 0.9995], ["Ga", 0.1664, 0.3334, 0.9997], ["Ga", 0.3303, 0.6645, 0.0002], ["Ga", 0.33, 0.1636, 0.9988], ["Ga", 0.4978, 0.5013, 0.0007], ["Ga", 0.6662, 0.8324, 0.9999], ["Ga", 0.4967, 0.9958, 0.0032], ["Ga", 0.665, 0.3302, 0.0004], ["Ga", 0.8259, 0.6615, 0.9999], ["Ga", 0.8352, 0.1695, 0.0004], ["N", 0.1647, 0.6645, 0.0146], ["N", 0.3291, 0.9995, 0.0147], ["N", 0.1688, 0.1684, 0.0139], ["N", 0.3312, 0.499, 0.0143], ["N", 0.4987, 0.8294, 0.0141], ["N", 0.4978, 0.3324, 0.0128], ["N", 0.6638, 0.6659, 0.015], ["N", 0.8335, 0.0009, 0.013], ["N", 0.6666, 0.1648, 0.0145], ["N", 0.8331, 0.4971, 0.0128], ["N", 0.9956, 0.8311, 0.0125], ["N", 0.002, 0.3358, 0.014], ["Ga", 0.1663, 0.6658, 0.0564], ["Ga", 0.3321, 0.0003, 0.0567], ["Ga", 0.1675, 0.1675, 0.0561], ["Ga", 0.3328, 0.4997, 0.0563], ["Ga", 0.4998, 0.8319, 0.0565], ["Ga", 0.4992, 0.3331, 0.0558], ["Ga", 0.6662, 0.6666, 0.0566], ["Ga", 0.8334, 0.0001, 0.0559], ["Ga", 0.6673, 0.1668, 0.0566], ["Ga", 0.834, 0.4997, 0.0558], ["Ga", 0.9991, 0.8331, 0.0557], ["Ga", 0.001, 0.3344, 0.0561], ["N", 0.0, 0.5, 0.0702], ["N", 0.1667, 0.8333, 0.0702], ["N", 0.0, 0.0, 0.0702], ["N", 0.1667, 0.3333, 0.0702], ["N", 0.3333, 0.6667, 0.0702], ["N", 0.3333, 0.1667, 0.0702], ["N", 0.5, 0.5, 0.0702], ["N", 0.6667, 0.8333, 0.0702], ["N", 0.5, 0.0, 0.0702], ["N", 0.6667, 0.3333, 0.0702], ["N", 0.8333, 0.6667, 0.0702], ["N", 0.8333, 0.1667, 0.0702], ["Ga", 0.0, 0.5, 0.1126], ["Ga", 0.1667, 0.8333, 0.1126], ["Ga", 0.0, 0.0, 0.1126], ["Ga", 0.1667, 0.3333, 0.1126], ["Ga", 0.3333, 0.6667, 0.1126], ["Ga", 0.3333, 0.1667, 0.1126], ["Ga", 0.5, 0.5, 0.1126], ["Ga", 0.6667, 0.8333, 0.1126], ["Ga", 0.5, 0.0, 0.1126], ["Ga", 0.6667, 0.3333, 0.1126], ["Ga", 0.8333, 0.6667, 0.1126], ["Ga", 0.8333, 0.1667, 0.1126], ["N", 0.1667, 0.6667, 0.1265], ["N", 0.3333, 1.0, 0.1265], ["N", 0.1667, 0.1667, 0.1265], ["N", 0.3333, 0.5, 0.1265], ["N", 0.5, 0.8333, 0.1265], ["N", 0.5, 0.3333, 0.1265], ["N", 0.6667, 0.6667, 0.1265], ["N", 0.8333, 1.0, 0.1265], ["N", 0.6667, 0.1667, 0.1265], ["N", 0.8333, 0.5, 0.1265], ["N", 0.0, 0.8333, 0.1265], ["N", 1.0, 0.3333, 0.1265], ["Ga", 0.1667, 0.6667, 0.1689], ["Ga", 0.3333, 1.0, 0.1689], ["Ga", 0.1667, 0.1667, 0.1689], ["Ga", 0.3333, 0.5, 0.1689], ["Ga", 0.5, 0.8333, 0.1689], ["Ga", 0.5, 0.3333, 0.1689], ["Ga", 0.6667, 0.6667, 0.1689], ["Ga", 0.8333, 1.0, 0.1689], ["Ga", 0.6667, 0.1667, 0.1689], ["Ga", 0.8333, 0.5, 0.1689], ["Ga", 0.0, 0.8333, 0.1689], ["Ga", 1.0, 0.3333, 0.1689], ["N", 0.0, 0.5, 0.1828], ["N", 0.1667, 0.8333, 0.1828], ["N", 0.0, 0.0, 0.1828], ["N", 0.1667, 0.3333, 0.1828], ["N", 0.3333, 0.6667, 0.1828], ["N", 0.3333, 0.1667, 0.1828], ["N", 0.5, 0.5, 0.1828], ["N", 0.6667, 0.8333, 0.1828], ["N", 0.5, 0.0, 0.1828], ["N", 0.6667, 0.3333, 0.1828], ["N", 0.8333, 0.6667, 0.1828], ["N", 0.8333, 0.1667, 0.1828], ["Ga", 0.0, 0.5, 0.2253], ["Ga", 0.1667, 0.8333, 0.2253], ["Ga", 0.0, 0.0, 0.2253], ["Ga", 0.1667, 0.3333, 0.2253], ["Ga", 0.3333, 0.6667, 0.2253], ["Ga", 0.3333, 0.1667, 0.2253], ["Ga", 0.5, 0.5, 0.2253], ["Ga", 0.6667, 0.8333, 0.2253], ["Ga", 0.5, 0.0, 0.2253], ["Ga", 0.6667, 0.3333, 0.2253], ["Ga", 0.8333, 0.6667, 0.2253], ["Ga", 0.8333, 0.1667, 0.2253], ["N", 0.1667, 0.6667, 0.2391], ["N", 0.3333, 1.0, 0.2391], ["N", 0.1667, 0.1667, 0.2391], ["N", 0.3333, 0.5, 0.2391], ["N", 0.5, 0.8333, 0.2391], ["N", 0.5, 0.3333, 0.2391], ["N", 0.6667, 0.6667, 0.2391], ["N", 0.8333, 1.0, 0.2391], ["N", 0.6667, 0.1667, 0.2391], ["N", 0.8333, 0.5, 0.2391], ["N", 0.0, 0.8333, 0.2391], ["N", 1.0, 0.3333, 0.2391], ["H", 0.3333, 1.0, 0.2613], ["H", 0.1667, 0.1667, 0.2613], ["H", 0.3333, 0.5, 0.2613], ["H", 0.5, 0.8333, 0.2613], ["H", 0.6667, 0.6667, 0.2613], ["H", 0.6667, 0.1667, 0.2613], ["H", 0.8333, 0.5, 0.2613], ["H", 0.0, 0.8333, 0.2613], ["H", 1.0, 0.3333, 0.2613], ["O", 0.613, 0.5277, 0.9052], ["O", 0.0611, 0.7203, 0.9074], ["Ta", 0.9722, 0.8189, 0.8906], ["Sc", 0.8473, 0.4994, 0.6697], ["O", 0.884, 0.4337, 0.8248], ["N", 0.1932, 0.6466, 0.7968], ["Ta", 0.8629, 0.9045, 0.7875], ["O", 0.4846, 0.5308, 0.7496], ["Ta", 0.5041, 0.8892, 0.8865], ["Ta", 0.3287, 0.1912, 0.687], ["Ta", 0.4958, 0.136, 0.9421], ["O", 0.4075, 0.7602, 0.8573], ["Ta", 0.7347, 0.4226, 0.7359], ["O", 0.5126, 0.6746, 0.6951], ["O", 0.9671, 0.6486, 0.7986], ["N", 0.3227, 0.339, 0.9137], ["O", 0.0556, 0.199, 0.8491], ["O", 0.8106, 0.9957, 0.8179], ["O", 0.1642, 0.5041, 0.9161], ["O", 0.3317, 0.1499, 0.9568], ["O", 0.8354, 0.3263, 0.9087], ["Ta", 0.3327, 0.5069, 0.9331], ["O", 0.4824, 0.6612, 0.9152], ["O", 0.3252, 0.9924, 0.7761], ["Ta", 0.3956, 0.1902, 0.7738], ["Ta", 0.8443, 0.0204, 0.6771], ["Ta", 0.9733, 0.3331, 0.933], ["O", 0.0166, 0.5039, 0.9575], ["O", 0.7137, 0.8037, 0.7633], ["O", 0.7932, 0.3499, 0.7027], ["O", 0.94, 0.9344, 0.864], ["N", 0.5656, 0.2899, 0.7529], ["O", 0.0396, 0.0429, 0.9609], ["Ta", 0.6771, 0.2209, 0.8806], ["Ta", 0.4777, 0.3668, 0.8879], ["Ta", 0.8135, 0.5751, 0.8264], ["O", 0.8923, 0.4313, 0.7602], ["O", 0.1324, 0.8489, 0.6456], ["O", 0.8308, 0.7893, 0.9147], ["Ta", 0.4969, 0.8351, 0.6702], ["O", 0.699, 0.5259, 0.7006], ["Sc", 0.0364, 0.3391, 0.6718], ["O", 0.124, 0.0071, 0.9062], ["O", 0.8639, 0.2114, 0.9614], ["O", 0.4709, 0.8859, 0.8064], ["O", 0.7545, 0.5822, 0.7559], ["O", 0.1668, 0.3337, 0.6474], ["N", 0.8367, 0.8321, 0.6917], ["O", 0.6316, 0.2871, 0.9608], ["O", 0.4741, 0.1853, 0.8123], ["O", 0.6613, 0.8292, 0.6497], ["O", 0.6504, 0.3626, 0.8651], ["Ta", 0.1452, 0.8116, 0.7849], ["O", 0.3496, 0.8362, 0.694], ["O", 0.3697, 0.7009, 0.6457], ["O", 0.1739, 0.3385, 0.9591], ["O", 0.3323, 0.1877, 0.6478], ["O", 0.0276, 0.6911, 0.6939], ["O", 0.37, 0.343, 0.8537], ["O", 0.2577, 0.508, 0.8382], ["Ta", 0.8603, 0.0477, 0.8556], ["N", 0.7943, 0.7331, 0.8103], ["O", 0.0359, 0.9003, 0.7823], ["N", 0.8391, 0.1599, 0.6513], ["O", 0.9895, 0.4781, 0.6487], ["Ta", 0.6326, 0.6122, 0.7808], ["Ta", 0.3637, 0.6862, 0.817], ["O", 0.4841, 0.5228, 0.9605], ["O", 0.9623, 0.0865, 0.7668], ["O", 0.2561, 0.1718, 0.7446], ["O", 0.7656, 0.6232, 0.9619], ["Ta", 0.1509, 0.1542, 0.9307], ["O", 0.1716, 0.5252, 0.6962], ["O", 0.1626, 0.0121, 0.6944], ["O", 0.9745, 0.9815, 0.6487], ["O", 0.1878, 0.3873, 0.7407], ["O", 0.1373, 0.7501, 0.7473], ["Ta", 0.4167, 0.0039, 0.8244], ["O", 0.5977, 0.0755, 0.9136], ["O", 0.6919, 0.9282, 0.8791], ["O", 0.0196, 0.2011, 0.914], ["O", 0.8821, 0.6678, 0.8625], ["O", 0.4793, 0.2087, 0.9034], ["N", 0.2777, 0.2668, 0.7957], ["O", 0.5204, 0.9942, 0.6479], ["O", 0.4704, 0.9871, 0.9641], ["Ta", 0.3624, 0.5276, 0.7215], ["O", 0.3252, 0.6662, 0.7373], ["O", 0.4811, 0.1747, 0.6946], ["O", 0.6331, 0.4756, 0.8088], ["O", 0.0796, 0.3441, 0.7961], ["O", 0.3512, 0.3685, 0.699], ["Ta", 0.0178, 0.8549, 0.6748], ["O", 0.2245, 0.8888, 0.827], ["Ta", 0.2196, 0.3282, 0.8306], ["Ta", 0.1782, 0.6912, 0.9336], ["Ta", 0.0062, 0.4721, 0.7937], ["O", 0.8024, 0.1897, 0.8593], ["O", 0.8376, 0.6693, 0.6501], ["Ta", 0.6731, 0.6565, 0.6775], ["O", 0.1678, 0.8016, 0.962], ["O", 0.9787, 0.1606, 0.699], ["O", 0.6625, 0.9887, 0.6931], ["O", 0.4821, 0.6304, 0.8014], ["O", 0.6694, 0.8155, 0.9602], ["O", 0.3446, 0.8177, 0.9133], ["O", 0.304, 0.6399, 0.9605], ["Sc", 0.6554, 0.1724, 0.6752], ["Ta", 0.1955, 0.6919, 0.7119], ["N", 0.5118, 0.0388, 0.8618], ["Ta", 0.1435, 0.2364, 0.7639], ["Ta", 0.6626, 0.6719, 0.9377], ["O", 0.6889, 0.3313, 0.6485], ["O", 0.5549, 0.5372, 0.648]]}, "definitions": "The barrier for holes is the channel's valence edge less the insulator's, and that for electrons is the insulator's conduction edge less the channel's. By our own rule, the glass's valence edge passes over one filled level for every 20 anions, which in oxides usually puts it 0.2 to 0.7 eV under the highest, and with nitrogen can put it further. Its conduction edge passes over up to as many empty levels that are spread over fewer than ten atoms.", "run_times": ["r²SCAN and HSE06 on the channel's crystal (4 atoms): 11 s on 16 vCPUs (Intel Xeon).", "melt, quench and vibrations of the glass with PET-MAD, 6 runs (99 atoms): 1,465 to 2,096 s each on 4 vCPUs (AMD EPYC, Intel Xeon).", "r²SCAN relaxation of the glass in the DFT code, 6 runs (99 atoms): 204 to 441 s each on 16 vCPUs (AMD EPYC, Intel Xeon).", "levels of the glass in the DFT code, once with HSE06 and twice with dielectric-dependent PBE0, 6 runs (99 atoms): 204 to 468 s each on 16 vCPUs (AMD EPYC, Intel Xeon).", "melt and quench of the insulator on the channel with PET-MAD, 10 runs (282 atoms): 781 to 1,865 s each on 16 vCPUs (AMD EPYC, Intel Xeon).", "r²SCAN relaxation of the stack in the DFT code, 10 runs (372 atoms): 482 to 1,042 s each on 16 vCPUs (AMD EPYC, Intel Xeon)."]}